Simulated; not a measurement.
{"formula": "La2SbS", "space_group": "R-3m", "property": "Bader charges", "method": {"name": "r²SCAN+rVV10, with Bader's analysis of the density", "program": "our DFT code", "known_error": "In our tests on over 100 crystals, our DFT code's and VASP's mean charges of an element differed by 0.01 e in the median, and by about 0.3 e at most, in perchlorates, where our DFT code's match a calculation with all the electrons."}, "notes": ["A Bader charge is not an oxidation state: in a salt it's usually smaller, and in an alloy it also counts how the atoms share the space.", "Our own script averages the atoms' charges, and gives any maximum of the density on a bond between two like atoms of a non-metal or metalloid to those atoms.", "Electrons between the atoms, as in an electride, count as an atom's unless the density has a maximum there.", "The values leave out spin–orbit coupling."], "structure": {"cell": {"a": 4.399, "c": 21.365}, "sites": [["La", "6c", 0, 0, 0.2433], ["Sb", "3a", 0, 0, 0], ["S", "3b", 0, 0, 0.5]], "relaxed_in": "r²SCAN+rVV10", "starting_structure": "a calculated one from the Alexandria database"}, "values": {"mean_charges_e": {"La": 1.58, "Sb": -1.65, "S": -1.52}, "mean_basin_volumes_Å3": {"La": 23.7, "Sb": 41.8, "S": 30.2}}, "ground_state": {"method": "r²SCAN+rVV10", "program": "our DFT code", "energy_above_hull_meV_per_atom": 39, "magnetic_order": "none"}, "run_times": {"this_property": ["Our DFT code, r²SCAN+rVV10 single point with Bader charges (4 atoms, 2,048 k-points): 24 s on 4 vCPUs (AMD EPYC)."]}}